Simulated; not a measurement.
{"material": "amorphous ZrO₂", "defect": "Mg in place of Zr", "method": "These results are calculated by density functional theory, in the hybrid HSE06 unless a key names another functional. The film is modelled by 6 periodic cells, with no surface, which were chosen from 12 for a low energy and a wide gap. First the learned potential PET-MAD-S 1.6 quenched them from the melt at about 70 K/ps, with springs to keep hot anions from pairing. r²SCAN then aged each by keeping whichever of over 100 local disturbances lowered it, and r²SCAN+rVV10 relaxed it to zero stress. Plain r²SCAN then relaxed its atoms once more. Each site is a random Zr atom of a cell. The film only relaxes about the defect, and isn't melted or annealed with it, so an impurity that was there during growth may be bonded otherwise. Our plane-wave PAW DFT code relaxed each charge at fixed volume and spin, first in r²SCAN (500 eV) from distorted starts and from the neighbouring charges' structures, and then in HSE06 (450 eV) from the best of those, at Γ. Spin–orbit coupling and zero-point motion are left out. Charged cells have Kumagai and Oba's correction, and vertical levels that of Gake et al., both in our own code, with the film's dielectric constants from perturbation theory in r²SCAN, at Γ in one to three of its cells.", "known_error": "In our tests, mostly on vacancies, H and main-group guests in oxides and nitrides, a site's thermodynamic level in HSE06 moved by 0.05 eV in VASP at the same structures (root mean square), by 0.2 in a cell four times as large, and by 0.2 with 60% more starts, which moved a mean of six sites by 0.1. Most hardly moved, and a few by 1 eV or more. Those starts moved HSE06's vertical levels by 0.4 eV, and formation energies in both HSE06 and r²SCAN by 0.2, apart from two sites in Si₃N₄. Where we compared them, HSE06's gaps of such cells lay from about 1.5 eV under measured ones (SiO₂ and AlN) to about 1 over (Nb₂O₅), so whether a level near an edge is in a real film's gap isn't settled.", "check_against_measurements": "In HSE06, eleven vertical levels in amorphous oxides were 0.9 eV from measured absorption, photoemission and detrapping energies (root mean square), which misses our bar of 0.6, though an absorption also has the attraction that these leave out. The error in a change was 1.2 eV, against 2.1 for predicting none. HSE06's thermodynamic levels in two silicate glasses failed against redox potentials in melts: under 80% of pairs were in order, and changes were worse than predicting none. A melt compensates each charge and these cells don't, and the errors follow the defect's charge, by about 1 eV for each unit.", "definitions": "A level is the Fermi level at which two relaxed charges are equal in energy, whatever barrier lies between them. A vertical level keeps the atoms of its first charge, and has no attraction between electron and hole. Each method's edges are its own highest filled and lowest empty levels of the same cell with nothing added. They can be tail states, and they and the film's own traps can lie on the miscoordinated atoms that a fast quench leaves. U is the level at which a charge gains an electron less that at which it loses one. It is given only at sites where every carrier is on or beside the defect, and the spin on the Mg changes in both steps with no bond between anions made or broken, so its mean needn't be the difference of the mean levels. A carrier counts as spread if under about half of it lies in a sphere of 15 atoms' volume. So small a cell can't hold a shallow, hydrogen-like state. A state with no unpaired electron is spin-restricted. Each method has its own state of each charge, which is the lowest that it found, except that one with a spread carrier has to be 0.7 eV lower to count, and one with a carrier trapped elsewhere 0.5 eV. Charges that weren't tried can be lower, as the film itself can trap further carriers. A bond is any contact within 0.45 Å of the covalent radii's sum that no third atom bridges at over 80°. Formation energies have the Fermi level at the method's own valence edge, and exchange atoms with hcp Mg and ω-Zr. They leave out what the glass itself gained, where undoing the defect shows a gain. If the Mg held all the change, its formal valence would be the charge plus 4. An atom's spin or share is that in its Voronoi cell.", "charges_tried": ["0", "−1", "−2"], "site": "4 of 6", "place_angstrom": [2.4, 4.1, 7.58], "bonds_of_the_Zr_that_was_there_in_r2scan": "O at 1.97, O at 2.02, O at 2.20, O at 2.21, O at 2.27, O at 2.32, O at 2.52 Å", "the_host_cells_atoms_by_number_of_bonds_in_r2scan": {"O": {"2": 1, "3": 39, "4": 31, "5": 1}, "Zr": {"5": 1, "6": 10, "7": 18, "8": 6, "9": 1}}, "structure_before_relaxing_made_from_the_r2scan_host": {"lattice_angstrom": [[11.041, -0.107, 0.122], [-0.105, 10.782, 0.028], [0.122, 0.026, 10.953]], "positions_angstrom": {"O1": [5.51, 8.08, 8.32], "O2": [8.86, 9.59, 6.84], "O3": [7.61, 2.28, 3.08], "O4": [1.16, 2.98, 8.62], "O5": [11.15, 0.5, 3.02], "O6": [10.38, 8.75, 3.16], "O7": [1.52, 3.02, 2.98], "O8": [6.47, 6.99, 5.69], "O9": [3.62, 4.67, 4.07], "O10": [1.68, 5.75, 6.64], "O11": [10.13, 2.62, 3.97], "O12": [0.01, 10.02, 5.31], "O13": [8.97, 2.96, 6.81], "O14": [3.44, 6.19, 1.74], "O15": [5.95, 10.81, 1.0], "O16": [10.96, 1.45, 0.61], "O17": [1.36, 7.7, 2.43], "O18": [6.65, 10.37, 7.87], "O19": [3.98, 9.47, 10.57], "O20": [6.3, 4.5, 7.44], "O21": [0.98, 7.93, 10.6], "O22": [0.72, 5.46, 1.34], "O23": [4.55, 5.43, 10.55], "O24": [4.47, 9.23, 6.11], "O25": [5.47, 8.26, 1.84], "O26": [9.02, 11.32, 9.09], "O27": [6.74, 1.75, 6.03], "O28": [7.2, 5.17, 1.77], "O29": [3.93, 6.95, 5.13], "O30": [5.68, 6.32, 3.46], "O31": [2.52, 0.99, 10.52], "O32": [7.64, -1.32, 10.39], "O33": [5.76, 2.84, 0.75], "O34": [9.82, 8.29, 8.94], "O35": [1.56, 7.88, 5.03], "O36": [2.75, 9.08, 8.3], "O37": [1.91, 10.08, 1.52], "O38": [4.08, 3.5, 6.29], "O39": [7.22, 4.72, 9.86], "O40": [0.88, 5.55, 4.19], "O41": [8.94, 8.22, 0.98], "O42": [7.56, 8.13, 3.37], "O43": [6.88, 9.59, 5.28], "O44": [6.84, 4.45, 4.73], "O45": [9.06, 0.79, 5.12], "O46": [0.67, 7.89, 7.31], "O47": [8.34, 10.53, 2.71], "O48": [5.5, -0.41, 3.36], "O49": [9.83, 6.15, 10.54], "O50": [5.21, 0.97, 9.47], "O51": [3.99, 3.34, 8.91], "O52": [4.86, 1.91, 4.15], "O53": [9.47, 3.35, 9.7], "O54": [9.57, 6.08, 2.7], "O55": [1.84, 5.56, 9.3], "O56": [7.26, 2.23, 8.6], "O57": [9.19, 7.46, 5.36], "O58": [6.47, 7.07, 10.67], "O59": [8.13, 1.59, 0.54], "O60": [2.18, 0.72, 4.27], "O61": [10.13, 5.5, 7.65], "O62": [3.83, 1.21, 1.72], "O63": [4.37, 0.84, 7.04], "O64": [9.39, 4.86, 4.84], "O65": [3.43, 8.74, 3.34], "O66": [2.5, 3.34, 0.59], "O67": [1.54, 2.87, 5.88], "O68": [10.7, 0.94, 7.19], "O69": [9.55, 3.51, 1.63], "O70": [7.68, 6.7, 8.24], "O71": [0.52, 10.59, 9.18], "O72": [4.08, 5.98, 7.49], "Zr73": [10.72, 9.62, 7.65], "Zr74": [2.8, 7.58, 6.77], "Zr75": [7.3, 9.25, 1.59], "Zr76": [3.0, 2.78, 4.47], "Zr77": [8.45, 4.33, 8.25], "Zr78": [0.15, 6.69, 9.0], "Zr79": [5.44, 2.51, 7.7], "Zr80": [7.26, 0.61, 10.04], "Zr81": [8.38, 7.53, 10.12], "Zr82": [1.66, 1.44, 1.62], "Zr83": [7.89, 3.7, 0.48], "Zr84": [10.78, 4.38, 3.03], "Zr85": [10.85, 1.71, 9.5], "Zr86": [5.32, 11.05, 5.41], "Zr87": [4.04, 9.83, 1.67], "Zr88": [5.87, 1.57, 2.38], "Zr89": [5.1, 5.24, 5.52], "Zr90": [5.41, 8.26, 4.19], "Zr91": [10.85, 6.29, 5.84], "Zr92": [1.23, 9.45, 3.61], "Zr93": [1.96, 9.71, 10.28], "Zr94": [7.88, 6.15, 3.91], "Zr95": [9.0, 9.47, 4.52], "Zr96": [2.4, 5.25, 0.23], "Zr97": [5.48, 6.19, 1.32], "Zr98": [2.59, 6.54, 3.58], "Zr99": [8.26, 3.01, 4.91], "Zr100": [0.26, 1.38, 5.06], "Zr101": [9.49, 1.45, 2.2], "Zr102": [7.15, 8.35, 7.05], "Zr103": [4.1, 2.28, 10.67], "Zr104": [10.69, 7.28, 1.55], "Zr105": [8.44, 0.9, 7.16], "Zr106": [4.62, 9.93, 8.41], "Zr107": [5.67, 6.0, 8.92], "Mg108": [2.4, 4.1, 7.58]}}, "gap_in_hse06_ev": 4.98, "gap_in_r2scan_ev": 3.82, "levels": [{"charges": "0/−1", "above_valence_edge_in_hse06_ev": 1.63, "below_conduction_edge_in_hse06_ev": 3.35, "above_valence_edge_in_r2scan_ev": 0.75, "notes_on_hse06": ["Here the spin changes on the atoms beside the Mg, and hardly on the Mg itself."]}, {"charges": "−1/−2", "above_valence_edge_in_hse06_ev": 1.28, "below_conduction_edge_in_hse06_ev": 3.7, "above_valence_edge_in_r2scan_ev": 0.54, "notes_on_hse06": ["Here the spin changes on the atoms beside the Mg, and hardly on the Mg itself."]}, {"charges": "0/−2", "above_valence_edge_in_hse06_ev": 1.46, "below_conduction_edge_in_hse06_ev": 3.52, "above_valence_edge_in_r2scan_ev": 0.65}], "vertical_levels": [{"from_charge": "−1", "to_charge": "−2", "above_valence_edge_in_hse06_ev": 3.06, "below_conduction_edge_in_hse06_ev": 1.92}], "states_in_hse06": [{"charge": "0", "unpaired_electrons": 0, "carriers": "on or beside the defect", "lowest_of_the_charges_tried_at_fermi_levels": "below 1.46 eV", "formation_energy_in_r2scan_ev": 6.77, "bonds_of_the_added_Mg": "O at 2.03, O at 2.11, O at 2.12, O at 2.13, O at 2.18, O at 2.21 Å", "new_bonds_between_anions": ["O4–O67 at 1.45 Å"], "other_minima": [{"uncorrected_energy_over_this_in_hse06_ev": 0.12, "unpaired_electrons": 0}, {"uncorrected_energy_over_this_in_hse06_ev": 0.81, "unpaired_electrons": 2}], "unpaired_electrons_tried_in_either_method": [0, 2], "starts": {"HSE06": 4, "r²SCAN": 17}, "largest_force_ev_per_angstrom": 0.023, "relaxed_positions_of_atoms_that_moved_over_0.15_angstrom": {"O3": [7.55, 2.33, 2.93], "O4": [1.42, 2.81, 7.59], "O7": [1.5, 2.91, 3.19], "O10": [1.68, 5.89, 6.85], "O39": [7.45, 4.64, 9.93], "O51": [4.11, 3.37, 9.02], "O53": [9.88, 3.26, 9.31], "O55": [1.77, 5.39, 9.45], "O60": [2.12, 0.66, 4.43], "O67": [1.36, 2.75, 6.14], "O71": [0.61, 10.55, 9.04], "Zr76": [2.99, 2.78, 4.68], "Zr83": [7.72, 3.72, 0.71], "Zr85": [11.01, 1.67, 9.14], "Zr100": [0.2, 1.32, 4.94], "Zr101": [9.52, 1.46, 2.04], "Mg108": [2.73, 4.46, 7.82]}}, {"charge": "−1", "unpaired_electrons": 1, "carriers": "on or beside the defect", "formation_energy_in_r2scan_ev": 7.53, "correction_included_in_hse06_ev": 0.24, "bonds_of_the_added_Mg": "O at 2.02, O at 2.11, O at 2.13, O at 2.18, O at 2.27, O at 2.28 Å", "atoms_with_most_spin": [{"atom": "O4", "spin": 0.92, "from_the_added_atom_angstrom": 2.1, "bonds": "Zr at 2.09, Mg at 2.11 Å"}], "other_minima": [{"uncorrected_energy_over_this_in_hse06_ev": 0.17, "unpaired_electrons": 1}, {"uncorrected_energy_over_this_in_hse06_ev": 0.36, "unpaired_electrons": 1}], "unpaired_electrons_tried_in_either_method": [1], "starts": {"HSE06": 4, "r²SCAN": 14}, "largest_force_ev_per_angstrom": 0.011, "relaxed_positions_of_atoms_that_moved_over_0.15_angstrom": {"O4": [1.19, 2.97, 8.43], "O28": [7.09, 5.05, 1.69], "O67": [1.44, 2.72, 5.77], "Zr94": [7.95, 6.21, 4.06], "Mg108": [2.63, 4.37, 7.78]}}, {"charge": "−2", "unpaired_electrons": 0, "lowest_of_the_charges_tried_at_fermi_levels": "above 1.46 eV", "formation_energy_in_r2scan_ev": 8.07, "correction_included_in_hse06_ev": 0.63, "bonds_of_the_added_Mg": "O at 1.94, O at 2.05, O at 2.13, O at 2.21, O at 2.36 Å", "unpaired_electrons_tried_in_either_method": [0], "starts": {"HSE06": 3, "r²SCAN": 8}, "largest_force_ev_per_angstrom": 0.039, "relaxed_positions_of_atoms_that_moved_over_0.15_angstrom": {"O1": [5.53, 8.18, 8.46], "O21": [0.83, 8.08, 10.67], "O24": [4.71, 9.24, 6.18], "O28": [7.07, 5.03, 1.68], "O55": [1.88, 5.89, 9.47], "O72": [4.26, 6.11, 7.45], "Zr74": [2.74, 7.42, 6.83], "Zr94": [7.96, 6.21, 4.08], "Zr102": [7.03, 8.46, 7.05], "Mg108": [2.29, 3.88, 7.44]}}]}